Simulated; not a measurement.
{"formula": "Pd4PtAg3", "space_group": "C2/m", "property": "relaxed structure and formation energy", "method": {"name": "r²SCAN", "program": "dft", "known_error": "On alloys and other crystals with few anions or none in our tests, it missed measured formation enthalpies by 0.05 eV per atom and volumes by 1.5% on average. Its competing phases and elements may have used any of our builds. Put on one zero, their energies agreed within 0.13 meV per atom in nine of ten, but about one magnetic run in fifty ended in another state."}, "notes": ["A learned potential took the relaxation's first steps, and DFT finished it. No distortion of lower symmetry was looked for, except any that an order of spins or orbitals brings, so the crystal may be unstable against one.", "The values with spin–orbit coupling rest on a further run, with no atom moved. All the others leave it out.", "The hull is built from a list of measured and predicted phases of these elements, in the same method. Most of those were relaxed by a learned potential and then loosely by DFT, which in a few left the potential's cell as it was.", "In our tests the cohesive energies of 22 transition metals missed by 0.4 eV per atom on average, and a compound carries its elements' errors in proportion.", "The states at the Fermi level are averaged over about 0.1 eV.", "A label such as Pd1 counts that element's sites, in the structure's order.", "The formation energy is relative to fcc Pd (ferromagnetic in r²SCAN, unlike the real metal; the moments lower that metal by about 10 meV per Pd atom), fcc Pt and fcc Ag.", "Our list of phases has no other structure of this formula, so none was compared."], "values": {"formation_energy_eV_per_atom": -0.04, "energy_above_hull_meV_per_atom": 31, "cohesive_energy_eV_per_atom": 3.88, "band_gap_eV": 0.0, "states_at_fermi_level_per_eV_per_atom": 1.01, "unenhanced_sommerfeld_coefficient_mJ_per_K2_per_mol_of_atoms": 2.37, "density_g_per_cm3": 12.45, "volume_Å3_per_atom": 15.74, "magnetic_order": "none", "formation_energy_with_spin_orbit_eV_per_atom": -0.038, "band_gap_with_spin_orbit_eV": 0.0, "states_at_fermi_level_with_spin_orbit_per_eV_per_atom": 1.0, "dimensions_of_bonding": 3, "is_polar": false, "nearest_neighbours_Å": {"Pd–Pt": 2.76, "Pd–Ag": 2.8, "Pd–Pd": 2.8, "Pt–Ag": 2.81}, "neighbours": {"Pd1": "6 Pd (2 at 2.80, 2 at 2.81 and 2 at 2.86 Å), 4 Ag (2 at 2.80 and 2 at 2.81 Å) and 2 Pt at 2.81 Å [cuboctahedron]", "Pd2": "1 Pt at 2.76 Å, 6 Pd (2 at 2.80, 2 at 2.81 and 2 at 2.86 Å) and 5 Ag (2 at 2.80, 2 at 2.82 and 1 at 2.85 Å) [cuboctahedron]", "Pt": "6 Pd (2 at 2.76 and 4 at 2.81 Å) and 6 Ag (2 at 2.81 and 4 at 2.82 Å) [cuboctahedron]", "Ag1": "2 Pt at 2.81 Å, 6 Pd (4 at 2.81 and 2 at 2.85 Å) and 4 Ag at 2.83 Å [cuboctahedron]", "Ag2": "6 Pd (4 at 2.80 and 2 at 2.82 Å), 4 Ag (2 at 2.81 and 2 at 2.83 Å) and 2 Pt at 2.82 Å [cuboctahedron]"}, "lowest_mixture_of_other_formulas": [{"formula": "PdAg", "space_group": "R-3m", "share_of_atoms": 0.5, "formation_energy_eV_per_atom": -0.076, "structure_is_from": "the Materials Project"}, {"formula": "Pd2PtAg", "space_group": "Cmmm", "share_of_atoms": 0.5, "formation_energy_eV_per_atom": -0.066, "structure_is_from": "OQMD"}], "energy_above_that_mixture_meV_per_atom": 31}, "structure": {"cell": {"a": 9.733, "b": 5.615, "c": 4.903, "beta": 109.94}, "sites": [["Pd", "4e", 0.25, 0.25, 0], ["Pd", "4i", 0.2468, 0, 0.4907], ["Pt", "2a", 0, 0, 0], ["Ag", "2b", 0, 0.5, 0], ["Ag", "4h", 0, 0.2498, 0.5]], "relaxed_in": "r²SCAN", "before_relaxation": {"source": "a calculated one from the Alexandria database", "space_group": "C2/m", "cell": {"a": 9.814, "b": 5.685, "c": 4.945, "beta": 109.73}, "sites": [["Pd", "4e", 0.25, 0.25, 0], ["Pd", "4i", 0.2469, 0, 0.4897], ["Pt", "2a", 0, 0, 0], ["Ag", "2b", 0, 0.5, 0], ["Ag", "4h", 0, 0.2494, 0.5]]}}, "notes_on_the_results": {"notes": ["No lower state came from starting with parallel or opposed spins. The first, coarse run had moments, which died in the relaxation."]}, "run_times": {"relaxation_and_ground_state": ["The learned potential PET-MAD, first guess at the structure, which DFT may not use (8 atoms): 20 s on 4 vCPUs (AMD EPYC).", "r²SCAN single point, 12 runs (8 atoms): from 11 s (64 k-points, spin-polarised) to 30 s (245 k-points, spin-polarised, light settings) on 4 vCPUs (AMD EPYC), summing to 4.0 min.", "r²SCAN single point, 8 runs: from 12 s (8 atoms, 750 k-points) to 23 s (16 atoms, 160 k-points, spin-polarised, light settings) on 16 vCPUs (AMD EPYC), summing to 2.5 min.", "r²SCAN relaxation, 2 runs (8 atoms, 336 k-points, spin-polarised, 4 steps): 30 to 32 s each on 16 vCPUs (AMD EPYC).", "r²SCAN single point with band energies (8 atoms, 384 k-points, bands at 476 k-points): 19 s on 16 vCPUs (AMD EPYC).", "r²SCAN single point with density of states (8 atoms, 150 k-points, 1,200-point k-mesh for the density of states): 16 s on 16 vCPUs (AMD EPYC).", "r²SCAN+SOC single point with density of states (8 atoms, 150 k-points, 1,200-point k-mesh for the density of states): 34 s on 16 vCPUs (AMD EPYC).", "Together these used 92 vCPU-minutes."]}}